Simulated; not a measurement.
{"material": "amorphous Zr₄₅Ta₃₇Ti₁₈ oxide", "family": "amorphous high-κ oxides", "design": {"base": "Zr", "second": "Ta", "second_percent": 37, "third": "Ti", "third_percent": 18, "fourth": null, "fourth_percent": 0, "nitrogen": 0}, "nominal_atomic_percent": {"O": 68.6, "Ta": 11.62, "Ti": 5.65, "Zr": 14.13}, "method": "One cell of this glass, which learned potentials quenched from the melt and DFT then relaxed. One cell's values scatter about the glass's. Springs kept the hot anions from pairing. So fast a quench leaves more disorder than a real glass has, and the composition may really crystallise or unmix. VASP then calculated the cells in r²SCAN+rVV10 at one k-point, without spin. A cell counts as relaxed if no force is over 0.15 eV/Å. A learned potential proposes how the ions follow a strain or a field, and directions in which it slides are pinned. That can leave one cell's modulus a fifth too high. The moduli are Voigt's averages, an upper bound. Neighbours are counted within 1.32 times the cation's usual distance to its three nearest anions, and their means are over the cations. The mean bond length averages each kind of bond's median. The formation energy is from the elements' crystals and molecules, whose runs had their own cutoff and k-meshes, with no correction. The electrons' responses are plain r²SCAN's. The spectrum is of independent electrons on a finer mesh, with the empty bands raised by HSE06's shift. Tauc's line is fitted where α is 30,000 to 200,000 per cm, and no gap is given where it ends well below the cells' lowest transitions. The index is at 633 nm, from ε∞ in a finite field, with that spectrum's dispersion.", "check_against_measurements": {"summary": "Against measurements on dense films and bulk glasses of oxides and oxynitrides, this method's mean error, and its root-mean-square error in a change, were: density 1% low and 5% (45 cases); Young's modulus 18% low and 21% (29 cases); index 1% high and 3% (34 cases); dielectric constant κ 3% low and 37% (76 cases); Tauc gap 13% low and 23% (31 cases, and 1 with no value). Over amorphous materials of all sorts, they were 1% high and 2% for 50 bond lengths, and 1% high and 13% for 53 coordination numbers. No formation energy or thermal conductivity was compared.", "properties": {"density": {"bar": "met", "least_change_taken_as_resolved": "12%"}, "Young's modulus": {"bar": "missed, with an error in a change of 21% (23% among films), against a bar of 11% and 64% for predicting no change", "least_change_taken_as_resolved": "26%"}, "refractive index": {"bar": "missed, with an error in a change of 4.1% among films, against a bar of 3.5% and 19% for predicting no change", "least_change_taken_as_resolved": "7%"}, "dielectric constant κ": {"bar": "missed, with an error in a change of 37% (45% among films), against a bar of 15% and 90% for predicting no change", "least_change_taken_as_resolved": "57%"}, "Tauc gap": {"bar": "missed, with an error in a change of 23%, against a bar of 9% and 39% for predicting no change", "least_change_taken_as_resolved": "26%"}, "mean bond length": {"bar": "missed, with an error in a change of 2.7% among films, against a bar of 2% and 22% for predicting no change", "least_change_taken_as_resolved": "4%"}, "mean coordination number": {"bar": "missed, with an error in a change of 13% (15% among films), against a bar of 10% and 69% for predicting no change", "least_change_taken_as_resolved": "17%"}}}, "known_limit": "In the comparison with measurements, five of nine films with much La or Zr had a calculated κ of 1.6 to 1.8 times the measured one, though two of LaLuO₃ had a third too little. So a rise in κ that comes from adding either may not be real.", "atoms_in_the_cell": {"O": 70, "Ta": 12, "Ti": 6, "Zr": 14}, "density_g_per_cm3": 6.299, "youngs_modulus_gpa": 122.781, "mean_coordination": 5.906, "mean_bond_length_angstrom": 2.028, "formation_energy_ev_per_atom": -3.344, "static_dielectric_constant": 23.142, "refractive_index": 2.212, "tauc_gap_ev": 4.569, "bulk_modulus_gpa": 97.508, "shear_modulus_gpa": 47.585, "electronic_dielectric_constant": 4.694, "hse06_gap_between_levels_at_gamma_ev": 4.548, "failures": [], "structure_from_the_learned_potential": {"cubic_cell_side_angstrom": 10.883, "positions_angstrom": {"O": [[9.797, 6.066, 7.017], [0.513, 2.8, 6.312], [6.073, 5.514, 0.217], [8.681, 5.365, 9.107], [9.448, 8.194, 8.778], [7.39, 8.117, 10.88], [5.991, 0.188, 0.368], [1.626, 1.374, 8.466], [6.139, 2.042, 6.482], [2.815, 3.074, 5.578], [3.636, 6.171, 10.256], [10.157, 2.839, 4.172], [8.162, 4.486, 2.914], [2.205, 9.611, 8.01], [8.156, 1.686, 4.854], [7.892, 9.582, 3.576], [10.245, 7.769, 3.632], [4.617, 9.02, 6.688], [5.191, 10.058, 3.902], [4.179, 5.317, 5.184], [5.268, 3.105, 10.702], [6.237, 4.045, 4.451], [9.247, 8.488, 5.781], [9.094, 5.859, 4.568], [7.589, 2.754, 1.005], [2.743, 4.199, 3.325], [5.136, 8.543, 1.305], [2.094, 3.902, 0.488], [4.006, 2.963, 7.995], [2.884, 9.713, 1.948], [4.716, 9.181, 9.795], [7.172, 10.226, 6.42], [9.28, 1.157, 7.567], [9.151, 5.049, 0.602], [4.879, 3.367, 2.341], [0.433, 5.705, 10.195], [5.905, 7.209, 4.431], [0.548, 9.917, 3.023], [3.408, 6.659, 7.531], [0.948, 8.27, 5.822], [0.199, 4.903, 2.272], [1.642, 8.78, 10.497], [7.544, 2.246, 9.323], [9.507, 0.486, 2.923], [6.029, 7.492, 8.305], [10.453, 10.547, 9.134], [3.38, 7.756, 4.953], [0.75, 0.047, 0.607], [6.729, 1.373, 2.914], [2.553, 10.571, 5.308], [7.546, 6.899, 2.654], [4.559, 1.643, 4.447], [7.824, 10.171, 8.899], [10.063, 10.828, 5.534], [5.267, 0.668, 8.533], [0.982, 7.152, 8.246], [1.777, 4.442, 8.271], [4.246, 6.012, 2.249], [1.024, 5.642, 4.859], [8.723, 3.592, 6.629], [4.154, 0.952, 1.778], [1.704, 1.6, 3.268], [10.268, 2.84, 9.993], [10.159, 8.204, 1.02], [8.893, 0.323, 0.198], [10.376, 2.528, 1.586], [6.524, 4.284, 8.394], [6.981, 5.965, 6.199], [3.109, 0.228, 10.366], [1.729, 7.21, 2.214]], "Ta": [[9.188, 1.373, 9.55], [5.803, 1.868, 1.236], [2.654, 9.034, 6.256], [0.237, 4.175, 0.46], [10.527, 6.911, 5.455], [1.181, 8.763, 1.429], [0.308, 0.939, 2.171], [2.235, 2.846, 7.468], [9.705, 9.645, 4.086], [4.378, 3.569, 4.273], [1.571, 10.563, 9.494], [7.212, 5.666, 4.222]], "Ti": [[7.946, 4.961, 7.448], [2.335, 6.111, 8.859], [4.354, 10.195, 0.511], [9.599, 2.156, 5.98], [5.763, 2.366, 8.159], [10.243, 6.568, 8.799]], "Zr": [[6.423, 0.691, 4.965], [5.573, 7.383, 10.329], [3.395, 0.146, 3.471], [5.049, 6.95, 6.414], [9.094, 9.933, 7.275], [1.096, 3.573, 4.424], [8.501, 2.476, 2.895], [2.901, 6.291, 3.654], [5.903, 9.766, 8.176], [8.916, 9.228, 10.523], [6.242, 8.549, 2.963], [4.085, 4.637, 0.795], [7.428, 4.228, 10.414], [9.453, 6.163, 2.246]]}}, "structure_relaxed_by_dft": {"cubic_cell_side_angstrom": 10.858, "positions_angstrom": {"O": [[9.746, 6.04, 7.014], [0.516, 2.789, 6.3], [6.059, 5.492, 0.214], [8.644, 5.342, 9.094], [9.378, 8.157, 8.8], [7.31, 8.148, 0.103], [5.993, 0.133, 0.396], [1.596, 1.407, 8.475], [6.079, 2.037, 6.457], [2.828, 3.08, 5.577], [3.628, 6.158, 10.211], [10.116, 2.857, 4.182], [8.184, 4.491, 2.899], [2.21, 9.615, 7.993], [8.127, 1.665, 4.86], [7.89, 9.542, 3.555], [10.255, 7.745, 3.639], [4.656, 9.038, 6.642], [5.198, 10.016, 3.853], [4.196, 5.311, 5.187], [5.251, 3.07, 10.666], [6.241, 4.001, 4.404], [9.26, 8.471, 5.785], [9.07, 5.872, 4.571], [7.576, 2.747, 1.014], [2.748, 4.185, 3.325], [5.019, 8.484, 1.289], [2.093, 3.885, 0.469], [3.982, 2.964, 7.998], [2.841, 9.703, 1.942], [4.687, 9.16, 9.757], [7.184, 10.216, 6.424], [9.257, 1.162, 7.564], [9.168, 5.054, 0.596], [4.857, 3.33, 2.32], [0.468, 5.698, 10.15], [5.937, 7.227, 4.412], [0.52, 9.884, 2.983], [3.344, 6.817, 7.482], [0.975, 8.258, 5.769], [0.227, 4.885, 2.281], [1.667, 8.731, 10.447], [7.521, 2.243, 9.313], [9.502, 0.512, 2.955], [6.018, 7.475, 8.294], [10.414, 10.503, 9.106], [3.418, 7.756, 4.902], [0.752, 0.03, 0.561], [6.71, 1.358, 2.909], [2.562, 10.542, 5.317], [7.538, 6.866, 2.618], [4.54, 1.619, 4.421], [7.81, 10.169, 8.914], [10.06, 10.82, 5.542], [5.279, 0.678, 8.568], [0.917, 7.173, 8.179], [1.789, 4.518, 8.197], [4.27, 5.967, 2.261], [1.04, 5.622, 4.863], [8.691, 3.567, 6.627], [4.145, 0.925, 1.768], [1.687, 1.587, 3.262], [10.245, 2.845, 9.968], [10.129, 8.156, 1.02], [8.903, 0.331, 0.24], [10.356, 2.529, 1.586], [6.49, 4.279, 8.388], [6.94, 5.921, 6.173], [3.108, 0.25, 10.336], [1.745, 7.17, 2.181]], "Ta": [[9.163, 1.362, 9.535], [5.793, 1.833, 1.227], [2.673, 8.985, 6.261], [0.229, 4.163, 0.46], [10.518, 6.886, 5.47], [1.179, 8.72, 1.397], [0.31, 0.922, 2.141], [2.213, 2.875, 7.455], [9.69, 9.625, 4.087], [4.379, 3.547, 4.263], [1.556, 10.566, 9.471], [7.199, 5.649, 4.2]], "Ti": [[7.914, 4.937, 7.432], [2.301, 6.183, 8.825], [4.311, 10.16, 0.513], [9.578, 2.13, 5.961], [5.736, 2.365, 8.147], [10.194, 6.543, 8.804]], "Zr": [[6.397, 0.661, 4.951], [5.517, 7.357, 10.307], [3.387, 0.122, 3.482], [5.043, 6.945, 6.371], [9.089, 9.915, 7.273], [1.098, 3.555, 4.406], [8.476, 2.468, 2.904], [2.898, 6.276, 3.64], [5.894, 9.745, 8.168], [8.858, 9.209, 10.535], [6.244, 8.504, 2.879], [4.084, 4.603, 0.776], [7.42, 4.211, 10.397], [9.464, 6.165, 2.259]]}}, "run_times": ["melt and quench on the learned potential PET-MAD-S 1.6 (with VASP's single points, to correct its pressure), 6 runs (102 atoms): 5,023 to 6,308 s each on 4 vCPUs (Intel Xeon).", "r²SCAN+rVV10 relaxation in VASP, 6 runs (102 atoms): 564 to 2,060 s each on 16 vCPUs (AMD EPYC).", "r²SCAN response to a field in VASP, 4 runs (102 atoms): 2,220 to 3,592 s each on 16 vCPUs (AMD EPYC).", "r²SCAN+rVV10 force constants in VASP, 4 runs (102 atoms): 795 to 1,128 s each on 16 vCPUs (AMD EPYC).", "r²SCAN+rVV10 elastic constants in VASP, 6 runs (102 atoms): 993 to 1,865 s each on 16 vCPUs (AMD EPYC).", "HSE06 levels in VASP, 4 runs (102 atoms): 185 to 351 s each on 16 vCPUs (AMD EPYC, Intel Xeon).", "r²SCAN optical spectrum in VASP, 4 runs (102 atoms): 803 to 1,073 s each on 16 vCPUs (AMD EPYC, Intel Xeon)."]}